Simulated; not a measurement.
{"defect": "N in place of O", "stack": "amorphous HfO₂ between TiN(001) electrodes", "series": ["N in place of O, in a stack of amorphous HfO₂ between TiN(001) electrodes, by its depth"], "model": "The clean cell has 289 atoms and an area of 116 Å², with sides of 10.8 and 10.8 Å. It repeats the electrode and the oxide with no vacuum, so it's a shorted capacitor with two interfaces, whose outer planes of metal are 18.8 Å apart. The electrode is 5 atomic planes of rock-salt TiN(001). It has r²SCAN's lattice. The oxide has its exact formula, with no further oxygen for the electrode. So thin a glass lies partly in layers along the electrodes. The learned potential PET-MAD melted the oxide and cooled it over 19 ps to its bulk's density, with springs that kept the electrode whole and the layers from mixing. r²SCAN took the lowest of 3 such stacks, tried 14 local disturbances on it (none of the last round lowered it by over 0.06 eV), and relaxed its atoms and period. It is one model, and a real interface has many structures. A barrier comes from a straight line through the oxide's inner potentials, extended towards the metal, though in a glass they can bend. ", "method": "Plane-wave PAW DFT, with waves that fade out about a cutoff of 510 eV and end at 561, a shifted 2×2×1 k-mesh and 0.2 eV of Gaussian smearing, extrapolated to none. The meta-GGA r²SCAN and the screened hybrid HSE06 each relaxed all the atoms, and the meta-GGA LAK is a single point on r²SCAN's structures. Each functional's last run had a search for lower electronic states, and a free spin unless a note says otherwise. A hybrid gives the oxide the widest gap of these, and is the least suited to the metal. The learned potential PET-MAD relaxed 14 starts at this site. r²SCAN relaxed 3 of the resulting forms, and then the lowest with its ions moved as for a higher and a lower charge. HSE06 began from r²SCAN's lowest, from any near rival of another charge, and with those moves if a level lay near the Fermi level. Before r²SCAN's lowest form was chosen, another learned potential relaxed 64 distortions of the best so far, and r²SCAN relaxed 3 of the new forms that it gave. The lattice is the clean stack's. Every formation energy includes r²SCAN's step to a 4×4×1 mesh, which is −0.03 eV. The oxide's band edges are its bulk's in the same functional, lined up by the potential at its inner atoms. A glass's lie in the tails of its bands. The cell is neutral, so any charge on the defect comes from the electrodes, whose Fermi level sets it. Every value is for this cell's 8.6 × 10¹³ defects per cm², with no correction to a lone defect. Inside the oxide that density favours smaller charges, lowers a positive defect's levels and raises a negative one's. No value has vibrations or temperature.", "known_errors": "Against 10 measured barriers for electrons, in stacks with stoichiometric interfaces, HSE06 was 1.34 eV off on average (42% of their size), mostly too low. That failed our check, as it did no better between like cases than predicting no change. Against 8 measured barriers for electrons, in stacks with oxidised interfaces, HSE06 was 0.80 eV off on average (25% of their size), mostly too low. That failed our check, as it did no better between like cases than predicting no change. A defect's shift of the barrier had the measured sign in 9 of 9 cases in HSE06, as a median over sites, though 7 of those medians were under 0.1 eV. No formation energy or size of a shift was checked. Where this model's barriers differ from a real gate's, a defect inside the oxide can take another charge there, and its energy differs by about its charge times that. In r²SCAN, doubling the cell's area (at one k-point) lowered the formation energies of charged defects inside the oxide by 0.07 to 0.21 eV in HfO₂ (four cases, averaging 3.5% of their mean size) and by 0.4 to 0.5 eV in SiO₂ (three, 23%). It moved two in amorphous Al₂O₃ by −0.1 and +0.7 eV, the second of which had rebuilt the small cell's glass, and two at an interface by up to 0.06 eV. A harder search, from other random starts, agreed within 0.02 eV in 22 of 23 sampled cases, and lowered one O vacancy in a glass by 1.4 eV (23%). Both used only PET-MAD. Further starts from another learned potential lowered 5 of 50 cases by over 0.1 eV, by a median of 0.4 eV (19%) and up to 4.8, and the method says whether this case had those. No search annealed, so a lower form can still be missed, above all in a glass.", "notes": ["In r²SCAN O158 has left its own site and taken the O's, so the values include that move.", "In HSE06 and r²SCAN the bonding also changed over 5 Å from the defect (7 bonds), which is particular to this model, and the bands' shifts include that dipole. Atoms there moved by up to 3.0 Å, so in another cell the energy could differ by half an eV or more."], "conventions": "A formation energy exchanges atoms with N₂ molecules and O₂ molecules. Edges and peaks count from the Fermi level, and the near atoms' places from the defect, with z rising through the oxide from interface 1 to 2. The barrier runs from the Fermi level to the oxide's conduction edge, and HSE06's is for its own relaxed stack. The bands' shift fades towards a far electrode because the two are shorted. The barrier's shift follows that of the bands back to the nearer interface, and a positive one raises the electrode's effective work function. A peak is one in the density of Kohn–Sham states on the oxide's atoms near the defect, between −5 and +2.8 eV, and isn't a charge transition level. An orbital of both spins that lay wholly on those atoms would count as two states.", "the_site_in_the_clean_stack_in_r²SCAN": [{"atom": "O148", "bonds_angstrom": ["Hf 2.05", "Hf 2.09", "Hf 2.25"], "bader_charge": -1.32}], "other_charge_states_found_eV_higher": {"LAK": {"−1": 0.31}, "r²SCAN": {"−1": 0.33}}, "electron_barrier_of_the_clean_interface_eV": {"HSE06": 1.36, "LAK": 1.04, "r²SCAN": 1.04}, "agreement_of_the_functionals": {"formation_energy": "the same sign in all, with a spread of 0.08 eV, or 3% of its mean size", "shift_of_the_barrier": "the same sign in all, with a spread of 0.07 eV, or 19% of its mean size"}, "relaxed_structure": {"HSE06": {"bonds_angstrom": {"N290": {"Hf224": 2.04, "Hf266": 2.05, "Hf222": 2.05}}, "new_bonds_between_host_atoms_angstrom": {"Hf134–O159": 2.18, "O153–Hf205": 2.23, "O153–Hf258": 2.05, "O182–Hf189": 2.48, "Hf199–O282": 2.55, "O207–Hf219": 2.3, "Hf221–O270": 1.96, "O223–Hf224": 1.96, "Hf231–O250": 2.67}, "broken_bonds_angstrom": {"Hf134–O191": 3.22, "Hf140–O159": 2.93, "O153–Hf281": 3.39, "O158–Hf221": 4.55, "O182–Hf224": 2.96, "Hf192–O226": 3.17, "O201–Hf224": 3.46, "Hf222–O270": 4.87, "Hf266–O270": 4.02}, "largest_move_of_a_host_atom_angstrom": {"within 5 Å": 3.15, "beyond": 2.93}, "near_atoms_angstrom": {"N290": [0.0, 0.0, 0.0], "Hf224": [0.62, -1.61, 1.09], "Hf266": [-0.47, -0.21, -1.98], "Hf222": [-0.18, 2.0, 0.4], "O246": [-0.81, 1.87, -1.78], "O160": [-2.56, 1.08, 0.65], "O141": [1.38, 1.74, 1.83], "O193": [1.44, 0.2, -2.57], "O155": [-0.76, -1.07, 2.68], "O158": [-2.71, -1.48, 0.01], "O223": [1.96, -0.81, 2.27], "O270": [2.34, -2.16, 0.14], "O144": [-0.2, -2.21, -2.4], "O212": [1.54, 2.99, -0.35], "O268": [-1.26, 2.27, 2.25], "Hf195": [-2.21, 0.36, 2.61], "O237": [3.38, 0.65, -0.29]}}, "r²SCAN": {"bonds_angstrom": {"N290": {"Hf224": 2.04, "Hf222": 2.05, "Hf266": 2.05}}, "new_bonds_between_host_atoms_angstrom": {"Hf134–O159": 2.21, "O153–Hf205": 2.21, "O153–Hf258": 2.05, "O182–Hf189": 2.52, "O207–Hf219": 2.33, "Hf221–O270": 1.96, "O223–Hf224": 1.99, "Hf231–O250": 2.68}, "broken_bonds_angstrom": {"Hf134–O191": 3.21, "O153–Hf281": 3.33, "O158–Hf221": 4.56, "Hf192–O226": 3.12, "O201–Hf224": 3.41, "Hf222–O270": 4.92, "Hf266–O270": 4.05}, "largest_move_of_a_host_atom_angstrom": {"within 5 Å": 3.2, "beyond": 2.95}}}, "other_minima_without_the_electronic_search": {"HSE06": [{"bonded_to": "four Hf"}, {"eV_higher": 0.49, "bonded_to": "three Hf"}], "r²SCAN": [{"eV_higher": 0.33, "bonded_to": "four Hf"}, {"eV_higher": 0.45, "bonded_to": "three Hf"}, {"eV_higher": 3.94, "bonded_to": "two Hf and one O"}]}, "electrons": {"HSE06": {"oxide_edges_nearest_the_defect_in_the_clean_stack_eV": {"valence": -4.24, "conduction": 1.31}, "those_edges_as_the_layer_of_defects_shifts_them_eV": {"valence": -4.04, "conduction": 1.51}, "peaks_that_it_adds_in_that_gap": [{"eV": -3.27, "state": "filled", "states_on_the_near_atoms": 1.8, "mostly_on": ["N290"]}], "bader_charges": {"N290": -1.74, "Hf224": 2.66, "Hf266": 2.67, "Hf222": 2.68}, "their_changes_from_the_clean_stack": {"Hf224": -0.09, "Hf266": 0.01, "Hf222": -0.09}, "spin_on_the_near_atoms_muB": 0.0, "shift_of_the_oxide's_bands_eV_by_distance_from_that_interface": {"5 Å": 0.2, "8 Å": 0.18, "10 Å": 0.26, "12 Å": 0.17, "15 Å": 0.12}}, "LAK": {"oxide_edges_nearest_the_defect_in_the_clean_stack_eV": {"valence": -3.6, "conduction": 0.98}, "those_edges_as_the_layer_of_defects_shifts_them_eV": {"valence": -3.4, "conduction": 1.18}, "peaks_that_it_adds_in_that_gap": [{"eV": -3.22, "state": "filled", "states_on_the_near_atoms": 1.1, "mostly_on": ["O158", "N290"]}, {"eV": -2.7, "state": "filled", "states_on_the_near_atoms": 1.8, "mostly_on": ["N290"]}], "bader_electrons_gained_by_the_electrode": -0.4, "bader_charges": {"N290": -1.75, "Hf224": 2.68, "Hf222": 2.68, "Hf266": 2.69}, "their_changes_from_the_clean_stack": {"Hf224": -0.07, "Hf222": -0.09, "Hf266": 0.0}, "spin_on_the_near_atoms_muB": 0.0, "shift_of_the_oxide's_bands_eV_by_distance_from_that_interface": {"5 Å": 0.2, "8 Å": 0.23, "10 Å": 0.27, "12 Å": 0.19, "15 Å": 0.12}}, "r²SCAN": {"oxide_edges_nearest_the_defect_in_the_clean_stack_eV": {"valence": -3.45, "conduction": 0.99}, "those_edges_as_the_layer_of_defects_shifts_them_eV": {"valence": -3.26, "conduction": 1.18}, "peaks_that_it_adds_in_that_gap": [{"eV": -3.14, "state": "filled", "states_on_the_near_atoms": 1.2, "mostly_on": ["O158", "N290"]}, {"eV": -2.6, "state": "filled", "states_on_the_near_atoms": 1.8, "mostly_on": ["N290"]}], "bader_electrons_gained_by_the_electrode": -0.37, "bader_charges": {"N290": -1.7, "Hf224": 2.63, "Hf222": 2.63, "Hf266": 2.63}, "their_changes_from_the_clean_stack": {"Hf224": -0.08, "Hf222": -0.09, "Hf266": 0.0}, "spin_on_the_near_atoms_muB": 0.0, "shift_of_the_oxide's_bands_eV_by_distance_from_that_interface": {"5 Å": 0.19, "8 Å": 0.22, "10 Å": 0.26, "12 Å": 0.19, "15 Å": 0.11}}}, "run_times": ["search of the defect's forms with the learned potential PET-MAD (289 atoms): 218 s on 16 vCPUs (AMD EPYC).", "relaxation with r²SCAN, 2 runs (289 atoms): 139 to 525 s each on 16 vCPUs (AMD EPYC, AMD EPYC 9R45).", "single point with r²SCAN, 6 runs (289 atoms): 343 to 2,867 s each on 32 vCPUs (AMD EPYC, AMD EPYC 9755).", "relaxation with r²SCAN, 8 runs (289 atoms): 646 to 1,515 s each on 32 vCPUs (AMD EPYC, AMD EPYC 9755, Intel Xeon).", "relaxations with a learned potential, and not DFT (289 atoms): 11 s on one shared H100.", "single point with HSE06 (289 atoms): 304 s on one H200.", "relaxation with HSE06 (289 atoms): 69 s on one H200.", "single point with HSE06, 2 runs (289 atoms): 296 to 340 s each on one H100.", "relaxation with HSE06, 3 runs (289 atoms): 1,440 to 2,419 s each on 60 vCPUs (AMD EPYC).", "run in the DFT code that needed a larger machine (289 atoms): 4,023 s on 60 vCPUs (AMD EPYC).", "relaxation with HSE06 (289 atoms): 45 s on one H100.", "single point with LAK, 4 runs (289 atoms): 721 to 2,651 s each on 32 vCPUs (AMD EPYC, AMD EPYC 9755, Intel Xeon)."]}